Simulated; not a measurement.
{"series": "the step H in the O vacancy + H on a nearby anion → the vacancy + H₂, in a cell of charge +2, at the O vacancy of amorphous InGaZnO₄ in a stack of amorphous Al₂O₃ on amorphous InGaZnO₄, by its depth at interface 1, amorphous InGaZnO₄ under amorphous Al₂O₃", "what_changes": "its depth, and with it the local bonds and strain, which differ from site to site", "about": "These values are gathered from the members' own records, and the series may have further members that aren't given here. A pair of members is compared in the methods that have both. The methods disagree on it if two put it in opposite orders, each by more than any stated margin, and it's otherwise too close to tell if one is within that margin. Signs are counted likewise. A percentage is null where the mean size is within the margin. Agreement between methods doesn't show that they're right.", "quantities": [{"quantity": "the barrier from the start, in eV", "methods_and_checks": ["Plane-wave PAW DFT, with waves that fade out about a cutoff of 510 eV and end at 561, the one k-point (¼, ¼, ¼) and 0.01 eV of Gaussian smearing. A learned potential proposed each route, and r²SCAN and HSE06 each relaxed its ends and its elastic band, unless a member's note says otherwise. The other hybrids are single points on HSE06's path, and the other functionals on r²SCAN's. Each member has its own lowest route, so the partner atoms can differ, as well as what the series changes. A route has a start and an end. Each is this route's own local minimum, with the reactants or the products side by side, and their lowest form can lie well under it. Against 10 measured activation energies of H₂'s reaction with dangling bonds and of the H's loss, with zero-point terms, HSE06 was 0.35 eV off on average (16% of their size). That missed our marks, but beat predicting no change between like cases. The others' mean misses were: HISS 0.36 eV (17%), r²SCAN 0.39 eV (18%). At the Si and Ge of a channel, its barriers counted from H₂ in the gas were on average 0.33 eV too low (21%), and its energies to free an H atom 0.48 eV too high (18%). Some of the measured barriers count from H₂ dissolved in the oxide, which could move that first error by 0.1 eV (6%) either way. Those are all in Si, SiGe, SiC or SiO₂, and no other material's, passivant's or step's energy was checked."], "members": [{"member": "at a depth of 0.2 Å (O216, which was bonded to one Al, one Ga and one Zn)", "note": "The two paths differ in whether Zn47–H271 changes, so some of the functionals' spread may come from that.", "HSE06": 1.58, "HISS": 1.69, "r²SCAN": 1.46}, {"member": "at a depth of 1.5 Å (O117, which was bonded to two In and one Ga)", "note": "In r²SCAN another route's end, with the products placed otherwise, lies 0.93 eV under this one's, so the barrier from there is that much higher. The two paths differ in whether In31–O106 changes, so some of the functionals' spread may come from that.", "HSE06": 1.39, "HISS": 1.44, "r²SCAN": 1.33}, {"member": "at a depth of 2.4 Å (O74, which was bonded to two Ga and one Zn)", "note": "In r²SCAN another route's start, with the reactants placed otherwise, lies 0.51 eV under this one's, so the barrier from there is that much higher. The two paths differ in whether Ga6–O258 changes, so some of the functionals' spread may come from that.", "HSE06": 1.09, "HISS": 1.26, "r²SCAN": 0.91}, {"member": "at a depth of 6.4 Å (O75, which was bonded to two In and two Zn)", "note": "In HSE06 an atom over 5 Å away moves by over 0.4 Å between the ends, so the energies may include a change in the stack itself. The two paths differ in whether Ga17–O238, In31–O206 and In40–O103 change, so some of the functionals' spread may come from that.", "HSE06": 0.55, "HISS": 0.63, "r²SCAN": 0.42}], "agreement": {"margin": 0.05, "all methods": {"on_each_member's_sign": {"agree": 4, "disagree": 0}, "on_each_pair's_order": {"agree": 6, "disagree": 0}}, "HISS against HSE06": {"on_each_member's_sign": {"agree": 4, "disagree": 0}, "on_each_pair's_order": {"agree": 6, "disagree": 0}, "mean_difference": 0.102, "mean_absolute_difference_as_percent_of_the_mean_size": 8.9, "mean_absolute_difference_in_changes_between_members_as_percent_of_their_mean_size": 11.5}, "r²SCAN against HSE06": {"on_each_member's_sign": {"agree": 4, "disagree": 0}, "on_each_pair's_order": {"agree": 6, "disagree": 0}, "mean_difference": -0.123, "mean_absolute_difference_as_percent_of_the_mean_size": 10.6, "mean_absolute_difference_in_changes_between_members_as_percent_of_their_mean_size": 10.9}}}, {"quantity": "the reverse barrier, in eV", "methods_and_checks": ["Plane-wave PAW DFT, with waves that fade out about a cutoff of 510 eV and end at 561, the one k-point (¼, ¼, ¼) and 0.01 eV of Gaussian smearing. A learned potential proposed each route, and r²SCAN and HSE06 each relaxed its ends and its elastic band, unless a member's note says otherwise. The other hybrids are single points on HSE06's path, and the other functionals on r²SCAN's. Each member has its own lowest route, so the partner atoms can differ, as well as what the series changes. A route has a start and an end. Each is this route's own local minimum, with the reactants or the products side by side, and their lowest form can lie well under it. Against 10 measured activation energies of H₂'s reaction with dangling bonds and of the H's loss, with zero-point terms, HSE06 was 0.35 eV off on average (16% of their size). That missed our marks, but beat predicting no change between like cases. The others' mean misses were: HISS 0.36 eV (17%), r²SCAN 0.39 eV (18%). At the Si and Ge of a channel, its barriers counted from H₂ in the gas were on average 0.33 eV too low (21%), and its energies to free an H atom 0.48 eV too high (18%). Some of the measured barriers count from H₂ dissolved in the oxide, which could move that first error by 0.1 eV (6%) either way. Those are all in Si, SiGe, SiC or SiO₂, and no other material's, passivant's or step's energy was checked."], "members": [{"member": "at a depth of 0.2 Å (O216, which was bonded to one Al, one Ga and one Zn)", "note": "The two paths differ in whether Zn47–H271 changes, so some of the functionals' spread may come from that.", "HSE06": 0.73, "HISS": 0.85, "r²SCAN": 0.67}, {"member": "at a depth of 1.5 Å (O117, which was bonded to two In and one Ga)", "note": "In r²SCAN another route's end, with the products placed otherwise, lies 0.93 eV under this one's, so the barrier from there is that much higher. The two paths differ in whether In31–O106 changes, so some of the functionals' spread may come from that.", "HSE06": 0.08, "HISS": 0.05, "r²SCAN": 0.14}, {"member": "at a depth of 2.4 Å (O74, which was bonded to two Ga and one Zn)", "note": "In r²SCAN another route's start, with the reactants placed otherwise, lies 0.51 eV under this one's, so the barrier from there is that much higher. The two paths differ in whether Ga6–O258 changes, so some of the functionals' spread may come from that.", "HSE06": 0.26, "HISS": 0.34, "r²SCAN": 0.2}, {"member": "at a depth of 6.4 Å (O75, which was bonded to two In and two Zn)", "note": "In HSE06 an atom over 5 Å away moves by over 0.4 Å between the ends, so the energies may include a change in the stack itself. The two paths differ in whether Ga17–O238, In31–O206 and In40–O103 change, so some of the functionals' spread may come from that.", "HSE06": 0.44, "HISS": 0.46, "r²SCAN": 0.48}], "agreement": {"margin": 0.05, "all methods": {"on_each_member's_sign": {"agree": 3, "disagree": 0, "too_close_to_tell": 1}, "on_each_pair's_order": {"agree": 6, "disagree": 0}}, "HISS against HSE06": {"on_each_member's_sign": {"agree": 3, "disagree": 0, "too_close_to_tell": 1}, "on_each_pair's_order": {"agree": 6, "disagree": 0}, "mean_difference": 0.0475, "mean_absolute_difference_as_percent_of_the_mean_size": 16.6, "mean_absolute_difference_in_changes_between_members_as_percent_of_their_mean_size": 23.9}, "r²SCAN against HSE06": {"on_each_member's_sign": {"agree": 4, "disagree": 0}, "on_each_pair's_order": {"agree": 6, "disagree": 0}, "mean_difference": -0.005, "mean_absolute_difference_as_percent_of_the_mean_size": 14.6, "mean_absolute_difference_in_changes_between_members_as_percent_of_their_mean_size": 21.6}}}, {"quantity": "the reaction energy, in eV", "methods_and_checks": ["Plane-wave PAW DFT, with waves that fade out about a cutoff of 510 eV and end at 561, the one k-point (¼, ¼, ¼) and 0.01 eV of Gaussian smearing. A learned potential proposed each route, and r²SCAN and HSE06 each relaxed its ends and its elastic band, unless a member's note says otherwise. The other hybrids are single points on HSE06's path, and the other functionals on r²SCAN's. Each member has its own lowest route, so the partner atoms can differ, as well as what the series changes. A route has a start and an end. Each is this route's own local minimum, with the reactants or the products side by side, and their lowest form can lie well under it. Against 10 measured activation energies of H₂'s reaction with dangling bonds and of the H's loss, with zero-point terms, HSE06 was 0.35 eV off on average (16% of their size). That missed our marks, but beat predicting no change between like cases. The others' mean misses were: HISS 0.36 eV (17%), r²SCAN 0.39 eV (18%). At the Si and Ge of a channel, its barriers counted from H₂ in the gas were on average 0.33 eV too low (21%), and its energies to free an H atom 0.48 eV too high (18%). Some of the measured barriers count from H₂ dissolved in the oxide, which could move that first error by 0.1 eV (6%) either way. Those are all in Si, SiGe, SiC or SiO₂, and no other material's, passivant's or step's energy was checked."], "members": [{"member": "at a depth of 0.2 Å (O216, which was bonded to one Al, one Ga and one Zn)", "note": "The two paths differ in whether Zn47–H271 changes, so some of the functionals' spread may come from that.", "HSE06": 0.85, "HISS": 0.84, "r²SCAN": 0.78}, {"member": "at a depth of 1.5 Å (O117, which was bonded to two In and one Ga)", "note": "In r²SCAN another route's end, with the products placed otherwise, lies 0.93 eV under this one's, so the barrier from there is that much higher. The two paths differ in whether In31–O106 changes, so some of the functionals' spread may come from that.", "HSE06": 1.31, "HISS": 1.39, "r²SCAN": 1.19}, {"member": "at a depth of 2.4 Å (O74, which was bonded to two Ga and one Zn)", "note": "In r²SCAN another route's start, with the reactants placed otherwise, lies 0.51 eV under this one's, so the barrier from there is that much higher. The two paths differ in whether Ga6–O258 changes, so some of the functionals' spread may come from that.", "HSE06": 0.83, "HISS": 0.92, "r²SCAN": 0.71}, {"member": "at a depth of 6.4 Å (O75, which was bonded to two In and two Zn)", "note": "In HSE06 an atom over 5 Å away moves by over 0.4 Å between the ends, so the energies may include a change in the stack itself. The two paths differ in whether Ga17–O238, In31–O206 and In40–O103 change, so some of the functionals' spread may come from that.", "r²SCAN": -0.06}]}]}